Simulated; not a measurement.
{"formula": "CrS6F2", "space_group": "C2/m", "property": "phonon spectrum", "method": {"name": "harmonic phonons by finite displacements in r²SCAN+rVV10", "program": "Our DFT code for the forces and phonopy 4.13 for the interpolation, with our own scripts for the force constants and sums", "known_error": "In our tests of r²SCAN, 11 of 136 crystals with a measured structure had an imaginary mode, and in 7 crystals whose lowest mode was at 20i to 73i cm⁻¹, VASP's lay within 9 cm⁻¹ of it."}, "notes": ["The force constants are from frozen waves at 6 distinct wavevectors, on a superlattice that is at least 6 Å across.", "The LO–TO splitting is from Born charges and ε∞ found by perturbation theory in our DFT code with PBEsol+U, on the crystal as relaxed in PBEsol+U, with a U of 2.8 eV on Cr, so the longitudinal modes and the highest frequency are less sure than the rest.", "The zone's boundary is listed only where a wave doubles the cell.", "The dispersion's lines are in the reciprocal axes of the conventional cell, and run from Γ up to the wave that doubles the primitive cell. A point with * is interpolated, which is least sure for the lowest branches, and can make a real mode imaginary. At ζ = 0 the longitudinal modes have their shift for that direction. On a superlattice under 10 Å across, a low mode with * can be off by half or more, as one was in our test of HfVGe.", "A negative frequency is an imaginary one.", "Wavevectors q are in the reciprocal axes of the conventional cell.", "The remaining notes are on the crystal's structure and ground state.", "Without a U, the gap in r²SCAN+rVV10 of a compound with moments on an open d shell can be several times too narrow.", "r²SCAN+rVV10 can choose the wrong magnetic order, or give one to a crystal that really has none."], "caution": "Some of these results are doubtful; see the notes after them.", "structure": {"cell": {"a": 9.183, "b": 10.55, "c": 3.444, "beta": 87.29}, "sites": [["Cr", "2a", 0, 0, 0], ["S", "4i", 0.2965, 0, 0.8929], ["S", "8j", 0.1022, 0.3439, 0.8658], ["F", "4h", 0, 0.1114, 0.5]], "relaxed_in": "r²SCAN+rVV10", "starting_structure": "a calculated one from the Alexandria database"}, "values": {"has_imaginary_modes": true, "most_imaginary_frequency_cm-1": -144, "most_imaginary_at": "q = (1, 0, 0)", "highest_frequency_cm-1": 484, "optical_frequencies_at_gamma_cm-1": [-143, 25, 54, 89, 114, 119, 120, 124, 173, 200, 202, 210, 231, 243, 269, 276, 314, 364, 400, 415, 431, 432, 464, 477], "frequencies_at_zone_boundary_cm-1": {"q = (1/2, 1/2, 0)": [-144, 34, 42, 42, 54, 70, 80, 83, 99, 122, 124, 171, 202, 204, 213, 234, 246, 273, 278, 317, 374, 401, 415, 429, 434, 468, 474], "q = (1, 0, 0)": [-144, 18, 22, 44, 51, 65, 87, 90, 114, 119, 126, 170, 196, 202, 205, 237, 245, 271, 276, 318, 366, 397, 415, 433, 439, 471, 471], "q = (1, 0, 1/2)": [80, 96, 104, 141, 146, 158, 160, 162, 175, 175, 176, 181, 204, 206, 219, 228, 235, 274, 284, 298, 302, 404, 422, 432, 446, 474, 479], "q = (0, 0, 1/2)": [83, 84, 113, 134, 149, 155, 168, 168, 171, 172, 176, 178, 205, 206, 217, 229, 232, 275, 285, 295, 317, 410, 422, 433, 443, 473, 484], "q = (1/2, 1/2, 1/2)": [85, 98, 100, 138, 146, 150, 162, 164, 172, 173, 178, 180, 207, 210, 217, 229, 235, 275, 277, 291, 314, 407, 423, 434, 443, 476, 478]}, "dispersion_cm-1": {"(ζ, 0, 0)": {"ζ = 0": [-143, 0, 0, 0, 25, 54, 89, 115, 119, 120, 124, 173, 200, 202, 210, 242, 254, 270, 276, 314, 364, 400, 415, 431, 433, 464, 477], "ζ = 1/2*": [-143, -27, 21, 48, 49, 75, 80, 86, 103, 122, 125, 174, 202, 203, 213, 237, 246, 272, 279, 317, 367, 400, 415, 431, 436, 468, 474], "ζ = 1": [-144, 18, 22, 44, 51, 65, 87, 90, 114, 119, 126, 170, 196, 202, 205, 237, 245, 271, 276, 318, 366, 397, 415, 433, 439, 471, 471]}, "(0, ζ, 0)": {"ζ = 0": [-143, 0, 0, 0, 25, 54, 91, 114, 119, 120, 124, 173, 200, 202, 210, 231, 243, 269, 276, 314, 390, 400, 415, 431, 432, 464, 477], "ζ = 1/2*": [-144, -9, 29, 45, 51, 65, 76, 103, 113, 119, 126, 168, 198, 202, 208, 234, 244, 270, 275, 316, 379, 399, 415, 432, 434, 466, 476], "ζ = 7/12*": [-144, 15, 31, 43, 50, 69, 77, 99, 113, 119, 126, 168, 197, 202, 207, 234, 245, 270, 275, 317, 376, 399, 415, 433, 435, 467, 475], "ζ = 1": [-144, 18, 22, 44, 51, 65, 87, 90, 114, 119, 126, 170, 196, 202, 205, 237, 245, 271, 276, 318, 366, 397, 415, 433, 439, 471, 471]}, "(0, 0, ζ)": {"ζ = 0": [-143, 0, 0, 0, 25, 54, 89, 114, 119, 120, 124, 173, 200, 202, 210, 231, 268, 276, 309, 314, 364, 400, 415, 431, 432, 464, 477], "ζ = 1/4*": [-43, 55, 56, 86, 121, 134, 140, 141, 144, 144, 175, 180, 195, 198, 204, 209, 254, 286, 299, 317, 324, 405, 418, 432, 437, 469, 481], "ζ = 1/2": [83, 84, 113, 134, 149, 155, 168, 168, 171, 172, 176, 178, 205, 206, 217, 229, 232, 275, 285, 295, 317, 410, 422, 433, 443, 473, 484]}}, "density_of_states": {"bin_width_cm-1": 25, "percent_of_modes": [1, 2, 4, 7, 7, 8, 8, 9, 9, 4, 4, 7, 4, 1, 1, 1, 7, 7, 4, 3], "percent_imaginary": 2.3}, "mean_frequency_cm-1": null, "zero_point_energy_meV_per_atom": null, "vibrational_entropy_J_per_K_mol_atoms": null, "isochoric_heat_capacity_J_per_K_mol_atoms": null}, "ground_state": {"method": "r²SCAN+rVV10", "program": "our DFT code", "energy_above_hull_meV_per_atom": 314, "magnetic_order": "antiferromagnetic"}, "notes_on_the_results": {"notes": ["There are imaginary modes at 3 of the 6 wavevectors that were calculated. The lowest calculated mode is 144i cm⁻¹ at the zone-boundary point q = (1, 0, 0). It has 99% of its kinetic energy on F, and moves the atoms mostly along c. F moves furthest. So the crystal would distort at 0 K, unless zero-point motion prevents it. Heat can make such a structure stable, which harmonic phonons can't show.", "The optical frequencies at Γ are without the shift of the longitudinal modes, which takes none above the highest.", "The sums over the modes don't count as values, since they need every mode to be real. With every imaginary mode, which is 2.3% of all, taken as a real one of the same size, the sums over the zone give a mean frequency of 235 cm⁻¹, a zero-point energy of 43.7 meV per atom, and at 298 K an entropy of 28.2 and a heat capacity of 21.9 J/(K·mol of atoms). The lowest gap in the spectrum runs from 390 to 397 cm⁻¹.", "The forces are those of its calculated antiferromagnetic order at 0 K."]}, "run_times": {"this_property": ["Our DFT code, r²SCAN+rVV10 single point, 74 runs (spin-polarised): from 14 s (18 atoms, 160 k-points) to 81 s (36 atoms, 80 k-points) on 16 vCPUs (AMD EPYC), summing to 55 min.", "Our DFT code, PBEsol+U single point, 4 runs (18 atoms, spin-polarised): from 8 s to 10 s (both of those: 16 k-points, light settings) on 4 vCPUs (AMD EPYC), summing to 38 s.", "Our DFT code, PBEsol+U search for the lowest filling of the orbitals, 2 runs (18 atoms, spin-polarised, light settings): 5 s (8 k-points) and 19 s (12 k-points) on 4 vCPUs (AMD EPYC).", "Our DFT code, PBEsol+U relaxation, 2 runs (18 atoms, spin-polarised): 12 s (120 k-points, 2 steps) and 17 s (30 k-points, 11 steps) on 16 vCPUs (AMD EPYC).", "Our DFT code, PBEsol+U single point with band energies, 3 runs (18 atoms, 120 k-points, spin-polarised): from 12 s (bands at 30 k-points) to 16 s (bands at 78 k-points) on 16 vCPUs (AMD EPYC), summing to 42 s.", "Our DFT code, PBEsol+U DFPT permittivity and Born charges with their ground state (18 atoms, 75 k-points, further k-points of its own for the field's response, spin-polarised): 25 s on 16 vCPUs (AMD EPYC).", "phonopy, phonon spectrum and thermal properties from given force constants (9 atoms): 3 s on 4 vCPUs (AMD EPYC).", "phonopy, phonon density of states from given force constants (9 atoms): 2 s on 4 vCPUs (AMD EPYC).", "phonopy, phonon dispersion from given force constants (9 atoms): 2 s on 4 vCPUs (AMD EPYC).", "Together these used 15 vCPU-hours."]}}